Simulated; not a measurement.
{"formula": "Pb3SnTe4", "space_group": "Pm-3m", "property": "Mössbauer parameters", "of": {"nucleus": "119Sn"}, "method": {"name": "r²SCAN+rVV10", "program": "dft", "known_error": "In our tests its isomer shifts missed 27 measured ones by 0.12 mm/s on average, and its splittings were typically a quarter off, and too large for tin(II)."}, "notes": ["The parameters are for atoms at rest. Velocities are for the γ ray of 23.87 keV.", "The isomer shift is against CaSnO₃ or SnO₂, from the density at the nucleus by a straight line that is fitted to the measured shifts of 27 sites. How well it ranks similar crystals hasn't been tested.", "The values leave out spin–orbit coupling.", "The remaining notes are on the crystal's structure and ground state.", "Without spin–orbit coupling, the gap in r²SCAN+rVV10 of a compound of Pb, Bi or Po can be far wider than the real one, as it is in PbTe and Bi₂Te₃.", "With spin–orbit coupling a gap in r²SCAN+rVV10 is usually too narrow, so it needn't be nearer the real one than the gap without."], "structure": {"cell": {"a": 6.454}, "sites": [["Pb", "3c", 0, 0.5, 0.5], ["Sn", "1a", 0, 0, 0], ["Te", "1b", 0.5, 0.5, 0.5], ["Te", "3d", 0.5, 0, 0]], "relaxed_in": "r²SCAN+rVV10", "starting_structure": "an ordered model of a disordered alloy, made by putting other elements into a structure from the Materials Project or the Crystallography Open Database and relaxing it with the learned potential PET-OMat"}, "values": {"sites": {"Sn": {"isomer_shift_mm_per_s": 3.57, "quadrupole_splitting_mm_per_s": 0}}}, "ground_state": {"method": "r²SCAN+rVV10", "program": "dft", "energy_above_hull_meV_per_atom": 5, "magnetic_order": "none"}, "notes_on_the_results": {"notes": ["By Löwdin's projections, Sn's valence shell holds 1.90 s and 1.90 p electrons. These counts move charge from anions to cations, so they compare only between sites with like neighbours, and to about 0.03 electron. In a few test crystals an s electron was worth about +3.6 mm/s of shift, and a p electron −0.4."]}, "run_times": {"this_property": ["r²SCAN+rVV10 single point with electric field gradients (8 atoms, 128 k-points): 12 s on 4 vCPUs (AMD EPYC).", "r²SCAN+rVV10 single point (8 atoms, 128 k-points): 15 s on 4 vCPUs (AMD EPYC).", "Together these used 1.8 vCPU-minutes."]}}